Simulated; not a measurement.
{"material": "amorphous SiO₂/largely crystalline HfO₂ with an oxide layer of 50% In and 50% U", "family": "dipole layers between amorphous silica and largely crystalline hafnia", "design": {"dopant": "U", "codopant": "In", "share": 50}, "added_cations_1e14_per_cm2": {"In": 3.63, "U": 3.63}, "method": "Learned potentials made this structure. NEP89 quenched the two films, and PET-MAD relaxed them, and then, with every mass set to 25 u, melted the middle of the stack at 5000 K, held it at 3200 K for 4.5 ps, cooled it to 1400 K in 9 ps and then to 100 K, and relaxed it. r²SCAN at 500 eV (PAW, Γ point, dipole correction) then relaxed it for up to 12 steps, towards 0.12 eV/Å. Atoms tagged 0 stayed where the potentials put them, and those tagged 2 moved as one body. The undoped stacks' and crystalline oxides' values were calculated beforehand in the DFT code, with the same PAW files. A threshold shift is the vacuum step of a blank, which is the same stack with a layer of HfO₂, less this stack's.", "check_against_measurements": "This method missed its check: for six elements, differences between mean shifts were 0.32 V off, where 0.25 was allowed and predicting no change gives 0.44. That supports a large change's direction, and not its size. The other quantities are unchecked. No measured shift was compared for In. No measured shift was compared for U.", "limits": "There is no silicon channel, gate metal or fixed charge, and the layer was put at the interface by hand. The potentials have no explicit long-range electrostatics. PET-MAD's energies favour large dipoles more than r²SCAN's do, so it probably exaggerates differences between layers. The slab's free faces can set its gap. The melt's height is fixed by an assumed volume for each oxide, which the added thickness mostly repeats.", "note": "This is one small glass. Its step scatters from glass to glass by 0.6 to 1.2 V, depending on the layer, so only the mean of many is a prediction. A state's shares are as the DFT code divides it among the atoms, and another division would give other shares.", "zero_of_the_shifts": "The blank only adds HfO₂ to HfO₂, which should shift nothing, yet its vacuum step lies 0.26 ± 0.05 V from that of the stack with no layer, for an unknown cause. So the zero of these shifts is unsure by about that much, and those from the blank were mostly more negative than the measured ones. This layer's mean shift is negative from the blank and positive from the stack with no layer, so the calculation doesn't show which way it moves a threshold.", "threshold_shift_of_all_cells_V": {"mean": -0.14, "standard_error": 0.062, "cells": 125, "mean_from_the_stack_with_no_layer": 0.115}, "r2SCAN": {"vacuum_step_hafnia_less_silica_eV": -1.207, "slab_gap_eV": 1.467, "highest_filled_state_shares": {"Si": 0.0, "O": 0.95, "Hf": 0.05, "In": 0.0, "U": 0.0}, "lowest_empty_state_shares": {"Si": 0.0, "O": 0.09, "Hf": 0.0, "In": 0.0, "U": 0.9}, "threshold_shift_V": -0.319, "largest_force_left_eV_per_angstrom": 0.55, "dopants": {"In": {"effective_coordination_number": 5.42, "oxygen_bond_angstrom": 2.164, "share_of_its_oxygens_on_Si": 0.55, "share_of_its_oxygens_on_Hf": 0.45}, "U": {"effective_coordination_number": 4.13, "oxygen_bond_angstrom": 1.994, "share_of_its_oxygens_on_Si": 0.22, "share_of_its_oxygens_on_Hf": 0.44}}, "Si_O_Si_bridges": 42, "oxygens_on_one_Si": 12, "O_O_bonds": 0}, "structure_from_the_learned_potentials": {"cell_angstrom": [10.5, 10.5, 30.0], "elements": "Si Si O O Si O Si O Si Si O O O O O O Si O O Si O O Si O O O O O Si O O O O Si O O Si Si O O Si O Si Si O O Si Si O O O O O O Si O O O O O O O Si O O Si O Si Si O O Si O O O Hf Hf O Hf Hf O Hf Hf O O O O O O Hf O O O O O O O O O Hf Hf O O O Hf Hf O O O Hf O O O O Hf O Hf O O Hf Hf O Hf Hf Hf Hf O O O O O Hf O Hf O O O O O Hf O O O Hf O In O In U U O O O O U O O O O O O O In O O O O U In O", "tags": "10101111000111100010000110110000000110011110001110101001110001100001000111221222111212212211122122212112111212222121112212112121112222112121112211111111111111111111111111", "positions_angstrom": [[9.853, 5.009, 10.944], [3.743, 7.962, 6.313], [0.963, 7.778, 12.58], [6.683, 7.696, 8.208], [0.041, 9.014, 12.454], [1.303, 7.942, 9.583], [5.385, 10.48, 12.591], [2.7, 5.615, 9.355], [7.82, 4.75, 7.366], [2.595, 2.684, 7.642], [5.491, 1.182, 6.479], [5.344, 8.861, 12.856], [5.916, 5.048, 12.6], [4.068, 3.221, 12.912], [6.728, 9.623, 9.986], [7.615, 5.301, 8.884], [2.109, 6.927, 8.622], [10.08, 1.79, 8.479], [6.417, 6.653, 10.668], [6.416, 6.373, 9.092], [4.412, 10.348, 8.441], [3.906, 3.559, 7.962], [4.159, 0.345, 6.905], [7.004, 0.216, 12.888], [0.283, 6.483, 15.126], [9.396, 4.462, 7.202], [3.188, 2.277, 15.233], [4.9, 0.473, 11.106], [6.806, 7.455, 6.596], [1.114, 6.364, 7.49], [6.284, 1.548, 8.976], [2.072, 2.208, 9.079], [2.573, 7.153, 5.461], [4.028, 4.717, 9.082], [5.128, 5.672, 8.43], [0.007, 3.978, 9.848], [10.184, 7.902, 9.683], [6.64, 1.864, 7.41], [7.368, 5.939, 6.34], [3.44, 5.793, 12.368], [1.791, 3.047, 14.921], [0.16, 5.029, 12.3], [0.416, 1.421, 12.619], [9.496, 8.738, 6.668], [3.752, 9.564, 6.013], [1.523, 3.654, 6.969], [4.422, 2.285, 14.18], [0.52, 2.46, 9.618], [4.514, 4.162, 10.517], [0.493, 5.216, 5.273], [9.228, 9.054, 13.468], [6.892, 3.44, 7.133], [2.061, 4.635, 14.808], [9.544, 8.254, 8.229], [1.056, 6.641, 5.898], [9.74, 6.449, 10.165], [9.725, 8.951, 10.921], [0.338, 1.776, 11.064], [3.296, 7.754, 7.877], [2.926, 1.389, 6.752], [8.011, 1.134, 7.013], [1.291, 2.395, 13.517], [4.411, 4.581, 12.099], [10.473, 7.84, 5.716], [5.292, 7.533, 5.98], [9.605, 1.288, 6.985], [10.063, 10.273, 6.603], [5.58, 0.199, 9.618], [0.107, 3.94, 6.265], [7.954, 8.522, 6.126], [10.096, 2.412, 5.876], [7.17, 5.715, 11.834], [2.402, 5.529, 17.333], [1.904, 9.506, 17.229], [1.911, 4.078, 22.91], [8.63, 0.577, 24.292], [0.652, 5.088, 16.566], [4.629, 7.582, 22.716], [3.384, 0.579, 24.302], [6.044, 2.328, 23.191], [8.612, 2.724, 20.171], [3.699, 9.509, 17.984], [4.84, 0.745, 20.536], [9.881, 4.081, 22.706], [8.837, 8.137, 17.506], [9.88, 0.58, 22.71], [4.68, 2.332, 24.668], [5.663, 9.353, 21.142], [4.629, 0.582, 22.714], [0.797, 5.829, 23.192], [3.489, 0.812, 18.836], [1.81, 3.891, 19.618], [0.258, 0.661, 19.003], [9.878, 7.58, 22.707], [1.91, 7.581, 22.912], [0.886, 10.378, 12.643], [9.928, 2.331, 24.666], [7.488, 9.33, 24.716], [7.487, 5.825, 24.721], [0.02, 9.448, 17.848], [6.044, 9.329, 23.194], [3.364, 2.141, 21.044], [7.101, 7.854, 14.952], [2.237, 2.329, 24.727], [1.622, 7.656, 20.476], [9.441, 0.923, 20.545], [3.33, 6.268, 20.784], [2.238, 9.33, 24.726], [7.253, 10.308, 16.155], [3.382, 7.579, 24.303], [7.159, 0.579, 22.9], [4.63, 4.086, 22.716], [1.909, 0.579, 22.913], [5.676, 5.689, 15.817], [0.797, 2.328, 23.195], [6.036, 5.781, 21.118], [8.432, 6.258, 18.392], [8.465, 10.192, 19.274], [9.929, 9.325, 24.666], [8.633, 7.575, 24.293], [6.852, 4.076, 20.226], [7.486, 2.326, 24.715], [7.138, 9.282, 18.081], [5.08, 7.487, 20.485], [0.796, 9.328, 23.195], [10.255, 4.255, 20.335], [7.16, 4.079, 22.901], [0.826, 9.326, 21.141], [7.878, 6.999, 12.57], [0.557, 7.793, 18.862], [7.156, 7.577, 22.908], [3.382, 4.079, 24.302], [9.928, 5.826, 24.663], [8.632, 4.076, 24.291], [6.837, 7.575, 19.119], [4.526, 6.788, 18.451], [4.679, 5.83, 24.678], [8.66, 5.554, 16.48], [2.236, 5.83, 24.722], [3.301, 4.232, 20.939], [6.894, 4.723, 18.249], [0.737, 5.843, 21.113], [4.681, 9.331, 24.672], [6.042, 5.826, 23.199], [5.85, 2.755, 14.788], [1.893, 1.801, 19.538], [3.377, 8.656, 19.78], [7.521, 8.892, 11.713], [5.243, 7.672, 14.815], [4.395, 5.085, 17.697], [0.729, 3.098, 16.157], [5.107, 8.781, 16.672], [0.447, 2.31, 21.082], [4.789, 4.076, 19.664], [8.43, 0.467, 14.812], [3.466, 7.425, 14.771], [6.12, 2.217, 21.008], [4.638, 3.428, 17.057], [5.616, 10.317, 18.811], [8.494, 5.348, 20.263], [9.875, 10.406, 16.048], [9.443, 1.42, 13.372], [8.944, 6.84, 14.408], [8.276, 4.67, 11.324], [10.18, 5.029, 18.416], [4.527, 0.734, 13.714], [8.004, 4.864, 14.162], [7.178, 4.123, 15.748], [1.654, 6.033, 13.325], [8.254, 2.49, 15.887]]}, "structure_after_r2SCAN": {"cell_angstrom": [10.5, 10.5, 30.0], "elements": "Si Si O O Si O Si O Si Si O O O O O O Si O O Si O O Si O O O O O Si O O O O Si O O Si Si O O Si O Si Si O O Si Si O O O O O O Si O O O O O O O Si O O Si O Si Si O O Si O O O Hf Hf O Hf Hf O Hf Hf O O O O O O Hf O O O O O O O O O Hf Hf O O O Hf Hf O O O Hf O O O O Hf O Hf O O Hf Hf O Hf Hf Hf Hf O O O O O Hf O Hf O O O O O Hf O O O Hf O In O In U U O O O O U O O O O O O O In O O O O U In O", "tags": "10101111000111100010000110110000000110011110001110101001110001100001000111221222111212212211122122212112111212222121112212112121112222112121112211111111111111111111111111", "positions_angstrom": [[9.921, 4.976, 10.881], [3.743, 7.962, 6.313], [0.604, 7.763, 12.745], [6.683, 7.696, 8.208], [-0.246, 9.032, 12.458], [1.293, 7.928, 9.6], [5.053, 10.398, 12.308], [2.702, 5.619, 9.353], [7.82, 4.75, 7.366], [2.595, 2.684, 7.642], [5.491, 1.182, 6.479], [4.844, 8.791, 12.36], [5.959, 4.905, 12.582], [3.926, 3.25, 12.927], [6.604, 9.605, 10.024], [7.615, 5.301, 8.884], [2.109, 6.927, 8.622], [10.08, 1.79, 8.479], [6.471, 6.592, 10.699], [6.416, 6.373, 9.092], [4.412, 10.348, 8.441], [3.906, 3.559, 7.962], [4.159, 0.345, 6.905], [6.64, 0.075, 12.722], [-0.115, 6.233, 15.104], [9.396, 4.462, 7.202], [3.126, 2.072, 15.112], [4.706, 0.626, 10.917], [6.806, 7.455, 6.596], [1.114, 6.364, 7.49], [6.284, 1.548, 8.976], [2.072, 2.208, 9.079], [2.573, 7.153, 5.461], [4.028, 4.717, 9.082], [5.128, 5.672, 8.43], [0.006, 3.981, 9.733], [10.166, 7.896, 9.686], [6.64, 1.864, 7.41], [7.368, 5.939, 6.34], [3.533, 5.869, 12.687], [1.741, 2.892, 14.96], [0.376, 4.886, 12.135], [0.164, 1.46, 12.606], [9.496, 8.738, 6.668], [3.752, 9.564, 6.013], [1.523, 3.654, 6.969], [4.31, 2.093, 13.995], [0.529, 2.465, 9.601], [4.43, 4.244, 10.576], [0.493, 5.216, 5.273], [8.851, 9.141, 13.354], [6.892, 3.44, 7.133], [1.967, 4.509, 14.885], [9.544, 8.254, 8.229], [1.056, 6.641, 5.898], [9.743, 6.436, 10.169], [9.615, 8.934, 10.875], [0.378, 1.817, 11.063], [3.296, 7.754, 7.877], [2.926, 1.389, 6.752], [8.011, 1.134, 7.013], [0.995, 2.328, 13.65], [4.387, 4.604, 12.164], [10.473, 7.84, 5.716], [5.292, 7.533, 5.98], [9.605, 1.288, 6.985], [10.063, 10.273, 6.603], [5.543, 0.222, 9.576], [0.107, 3.94, 6.265], [7.954, 8.522, 6.126], [10.096, 2.412, 5.876], [7.248, 5.606, 11.864], [2.023, 5.958, 17.205], [1.152, 9.428, 16.78], [1.234, 4.192, 22.232], [7.953, 0.691, 23.614], [0.488, 4.986, 16.543], [3.952, 7.697, 22.038], [2.707, 0.693, 23.623], [5.368, 2.443, 22.513], [7.927, 2.828, 19.578], [3.025, 9.589, 17.327], [4.125, 0.888, 19.877], [9.204, 4.196, 22.028], [8.222, 8.433, 16.58], [9.203, 0.694, 22.032], [4.003, 2.447, 23.99], [4.946, 9.476, 20.48], [3.952, 0.697, 22.036], [0.12, 5.943, 22.514], [2.789, 0.866, 18.167], [1.086, 4.087, 18.868], [-0.422, 0.855, 18.365], [9.202, 7.695, 22.029], [1.233, 7.695, 22.234], [0.567, 10.401, 12.708], [9.251, 2.446, 23.988], [6.811, 9.444, 24.038], [6.81, 5.939, 24.043], [-0.734, 9.619, 17.336], [5.368, 9.443, 22.516], [2.638, 2.296, 20.276], [6.374, 7.945, 14.356], [1.56, 2.444, 24.049], [0.922, 7.708, 19.776], [8.796, 1.047, 19.907], [2.666, 6.38, 20.166], [1.561, 9.444, 24.048], [6.664, 10.569, 15.678], [2.705, 7.694, 23.625], [6.482, 0.693, 22.222], [3.953, 4.201, 22.038], [1.232, 0.694, 22.235], [5.095, 5.774, 15.266], [0.12, 2.443, 22.517], [5.369, 5.898, 20.456], [8.028, 6.612, 17.982], [7.883, 10.263, 18.613], [9.252, 9.44, 23.988], [7.956, 7.69, 23.615], [6.23, 4.203, 19.627], [6.809, 2.441, 24.037], [6.44, 9.421, 17.441], [4.411, 7.596, 19.872], [0.119, 9.443, 22.517], [9.544, 4.31, 19.745], [6.483, 4.194, 22.223], [0.183, 9.396, 20.412], [7.916, 6.868, 12.639], [-0.612, 7.721, 18.388], [6.479, 7.691, 22.23], [2.705, 4.193, 23.624], [9.251, 5.941, 23.985], [7.956, 4.191, 23.613], [6.438, 7.771, 18.575], [4.262, 6.869, 17.878], [4.002, 5.944, 24.0], [7.702, 6.037, 16.037], [1.559, 5.944, 24.044], [2.582, 4.355, 20.281], [6.344, 4.831, 17.721], [0.104, 5.92, 20.444], [4.004, 9.446, 23.994], [5.365, 5.941, 22.521], [5.882, 2.332, 14.374], [1.219, 2.032, 18.594], [2.7, 8.646, 19.051], [7.302, 8.707, 11.713], [4.561, 7.694, 14.302], [3.991, 5.179, 17.092], [0.893, 2.888, 16.363], [4.572, 8.893, 16.133], [-0.188, 2.425, 20.408], [4.104, 4.196, 18.992], [7.856, 0.902, 14.488], [2.759, 7.538, 14.609], [5.42, 2.338, 20.347], [4.629, 3.563, 16.414], [4.95, 10.437, 18.194], [7.872, 5.48, 19.745], [9.326, 10.718, 15.628], [9.084, 1.634, 13.053], [8.614, 7.281, 14.634], [8.359, 4.596, 11.302], [9.413, 4.986, 17.783], [4.142, 0.581, 13.439], [8.009, 4.539, 14.046], [6.774, 4.23, 15.396], [1.432, 6.025, 13.425], [7.945, 2.675, 15.852]]}, "run_times": ["melt and quench of 2 cells with the learned potential PET-MAD, 64 runs (170 atoms): 2,720 to 5,560 s each on 4 vCPUs (AMD EPYC, Intel Xeon).", "r²SCAN relaxation, 128 runs (170 atoms): 458 to 3,159 s each on 16 vCPUs (AMD EPYC, Intel Xeon).", "HSE06 single point, 4 runs (170 atoms): 828 to 1,350 s each on 16 vCPUs (AMD EPYC, Intel Xeon)."]}